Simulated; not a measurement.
{"formula": "La2FeGe3", "space_group": "Fmmm", "property": "electric field gradients and quadrupole couplings", "method": {"name": "r²SCAN", "program": "dft", "known_error": "In our tests on 74 crystals, none a known magnet or with a U, 83 quadrupole couplings lay typically 10% from the measured ones, but small ones can be far off, and in four salts with nearly degenerate d orbitals Fe's Mössbauer splittings were mostly 1.6 to 3 times too large."}, "notes": ["The gradients are for atoms at rest. Vzz is the tensor's principal value of largest size. A coupling is the size of eQVzz/h, for the isotope's tabulated quadrupole moment Q (Stone, IAEA, INDC(NDS)-0833, 2021). A site's number counts its element's sites in the structure's order.", "The gradients are those of the magnetic state, whose order, uneven filling of the orbitals or slight distortion can give a site a gradient or an asymmetry that the structure's symmetry forbids. Where it makes a site's atoms differ, the largest is given. An NQR line leaves out the hyperfine field of that order, which would split it.", "The remaining notes are on the crystal's structure and ground state.", "r²SCAN puts the magnetic metals Cr, Fe and Co too low in energy beside many of their compounds, so one that has been made can seem unstable, most of all where that element is among its competing phases.", "r²SCAN can give a metal moments that are too large, or that the real one lacks, and can choose the wrong order."], "caution": "Some of these results are doubtful; see the notes after them.", "values": {"sites": {"La1": {"Vzz_1e21_V_per_m2": 3.38, "asymmetry": 0.08, "Vzz_axis": "along c", "isotope": "139La", "quadrupole_coupling_size_MHz": 16.8, "highest_NQR_line_MHz": 3.6}, "La2": {"Vzz_1e21_V_per_m2": -2.63, "asymmetry": 0.66, "Vzz_axis": "along c", "isotope": "139La", "quadrupole_coupling_size_MHz": 13.1, "highest_NQR_line_MHz": 2.68}, "Fe": {"Vzz_1e21_V_per_m2": 7.44, "asymmetry": 0.45}, "Ge1": {"Vzz_1e21_V_per_m2": 9.33, "asymmetry": 0.33, "isotope": "73Ge", "quadrupole_coupling_size_MHz": 44.2, "highest_NQR_line_MHz": 7.3}, "Ge2": {"Vzz_1e21_V_per_m2": 10.2, "asymmetry": 0.39, "isotope": "73Ge", "quadrupole_coupling_size_MHz": 48.3, "highest_NQR_line_MHz": 7.95}}}, "structure": {"cell": {"a": 8.539, "b": 8.775, "c": 14.707}, "sites": [["La", "8f", 0.25, 0.25, 0.25], ["La", "8h", 0, 0.2442, 0], ["Fe", "8i", 0, 0, 0.335], ["Ge", "8i", 0, 0, 0.1732], ["Ge", "16n", 0.2393, 0, 0.4139]], "relaxed_in": "r²SCAN", "starting_structure": "a calculated one from the Alexandria database"}, "ground_state": {"method": "r²SCAN", "program": "dft", "energy_above_hull_meV_per_atom": 31, "magnetic_order": "antiferromagnetic"}, "notes_on_the_results": {"notes": ["At Fe, Ge1 and Ge2, a coarser mesh of k-points may change the gradient by up to a quarter, or by 0.04 × 10²¹ V/m² where it is small."]}, "run_times": {"this_property": ["r²SCAN single point with electric field gradients, 2 runs (24 atoms, spin-polarised): 50 s (180 k-points) and 1.8 min (360 k-points) on 16 vCPUs (AMD EPYC)."]}}